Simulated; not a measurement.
{"formula": "Mg3BiN", "space_group": "Pm-3m", "property": "point defect", "of": {"defect": "Li on Mg's site"}, "method": {"name": "DD-RSH-CAM supercell at one k-point, with the atoms held where r²SCAN left them after a search in PBEsol, and corrected for its size", "program": "VASP 6.6.1, with our DFT code for the band gap and the permittivities, and pydefect 0.10.1 for the correction", "known_error": "Four deep acceptors' levels were 0.4 to 1.2 eV deeper than measured."}, "notes": ["Charges from +1 to −1 were calculated, in a supercell of 50 atoms whose images lie 9.8 Å apart. There, at one mean-value k-point, away from Γ, VASP relaxed ten defect structures with PBEsol, and then, with r²SCAN, the best at each charge that the defect held. A relaxation stops, often at its first step in the second functional, once it is predicted to gain under 4 meV more in the first or 8 meV in the second, and that gain is counted. One that runs out of steps may have up to 50 meV left. The size correction (after Kumagai and Oba) uses a static permittivity of 27.", "Only the nearest neighbours are listed, so longer bonds may be left out.", "A shallow level's depth isn't the hybrid's own, since the model takes its mass and permittivity from the study in r²SCAN.", "The remaining notes are on the crystal's structure and ground state.", "Without spin–orbit coupling, the gap in r²SCAN of a compound of Pb, Bi or Po can be far wider than the real one, as it is in PbTe and Bi₂Te₃.", "With spin–orbit coupling a gap in r²SCAN is usually too narrow, so it needn't be nearer the real one than the gap without."], "caution": "Some of these results are doubtful; see the notes after them.", "values": {"host_band_gap_eV": 1.12, "stable_charges": [0, -1], "transition_levels": [{"charges": "0/-1", "above_valence_band_eV": 0.0, "below_conduction_band_eV": 1.12, "kind": "shallow acceptor"}]}, "structure": {"cell": {"a": 4.396}, "sites": [["Mg", "3c", 0, 0.5, 0.5], ["Bi", "1a", 0, 0, 0], ["N", "1b", 0.5, 0.5, 0.5]], "relaxed_in": "r²SCAN", "starting_structure": "a calculated one from the Open Quantum Materials Database"}, "ground_state": {"method": "r²SCAN", "program": "our DFT code", "energy_above_hull_meV_per_atom": 0, "magnetic_order": "none"}, "notes_on_the_results": {"notes": ["VASP then ran DD-RSH-CAM on two of the defect's structures and on the perfect cell, with the atoms held. Those are the states that were stable in r²SCAN or might become so, and the hybrid hasn't tested any other charge. The valence-band top is the perfect cell's highest level, moved by r²SCAN's step from its k-point to the true top, and the gap of 1.1 eV is DD-RSH-CAM's by our DFT code. These values leave out spin–orbit coupling, which narrows the ground state's gap by 0.41 eV. DD-RSH-CAM's share of exact exchange falls from 100% at short range to 8% at long range, which is the inverse of the crystal's electronic permittivity, and is half way between at 0.4 Å.", "As the Fermi level rises through the gap, the defect's charge goes from 0 to −1. (0/−1) is shallow: no deeper state of its hole was found, and a hydrogen-like model with a calculated band mass of 0.4 free-electron masses binds it by under 0.01 eV. No positive state was found to be stable in the gap.", "Counting from the valence-band top, the study from r²SCAN's energies, in HSE06's gap of 1.3 eV, has (0/−1) shallow, under 0.01 eV from the valence-band top by a hydrogen-like model.", "At a charge of −1, it has 2 N at 2.27 to 2.32 Å and 4 Bi at 3.10 Å, where Mg had 2 N at 2.20 Å and 4 Bi at 3.11 Å.", "In DD-RSH-CAM some of the charge is in a band at a charge of 0, so that state is left out.", "These further numbers aren't settled. A state at a charge of 0 isn't counted, since some of the charge is in a band. If it is counted, then by DD-RSH-CAM's own states, at 0 and −1, (0/−1) lies 0.08 eV inside the valence band. The energy of so spread a hole depends on the cell. At its one k-point, the perfect crystal's highest filled level lies 0.41 eV below the valence-band top, and the hole gains up to 0.17 eV by exchange with itself."]}, "run_times": {"this_property": ["Our DFT code, r²SCAN DFPT permittivity and Born charges with their ground state (5 atoms, 256 k-points, 864-point k-mesh for the density and further k-points of its own for the field's response): 76 s on 4 vCPUs (AMD EPYC).", "Our DFT code, RPA@r²SCAN dielectric matrix at one q-point with its ground state (5 atoms, 4 k-points, 762 empty bands, 150 eV screening cutoff): 12 s on 4 vCPUs (Intel Xeon).", "Our DFT code, DD-RSH-CAM single point (5 atoms, 256 k-points): 9 s on 16 vCPUs (AMD EPYC).", "Our DFT code, DD-RSH-CAM's screened stand-in single point with band energies (5 atoms, 256 k-points, bands at 3 k-points): 27 s on 16 vCPUs (Intel Xeon).", "Our DFT code, r²SCAN single point (5 atoms, 108 k-points): 5 s on 4 vCPUs (AMD EPYC).", "Our DFT code, HSE06 single point with band energies (5 atoms, 256 k-points, bands at 3 k-points): 24 s on 16 vCPUs (Intel Xeon).", "Our DFT code, r²SCAN single point with band energies (5 atoms, 256 k-points, bands at 4 k-points): 8 s on 4 vCPUs (Intel Xeon).", "Our DFT code, r²SCAN DFPT Γ-point phonons, permittivity and Born charges with their ground state (5 atoms, 256 k-points, 2,048-point k-mesh for the density and further k-points of its own for the field's response): 2.0 min on 4 vCPUs (Intel Xeon).", "pydefect, finite-size charge corrections, 10 runs: 1 to 2 s each on 4 vCPUs, summing to 19 s.", "Its runs, timed or not, include those on the perfect crystal, and the semilocal search for the defect's structures."]}}